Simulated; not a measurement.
{"material": "amorphous SiO₂/largely crystalline HfO₂ with an oxide layer of 50% Mo and 50% Ti", "family": "dipole layers between amorphous silica and largely crystalline hafnia", "design": {"dopant": "Mo", "codopant": "Ti", "share": 50}, "added_cations_1e14_per_cm2": {"Mo": 3.63, "Ti": 3.63}, "method": "Learned potentials made this structure. NEP89 quenched the two films, and PET-MAD relaxed them, and then, with every mass set to 25 u, melted the middle of the stack at 5000 K, held it at 3200 K for 4.5 ps, cooled it to 1400 K in 9 ps and then to 100 K, and relaxed it. r²SCAN at 500 eV (PAW, Γ point, dipole correction) then relaxed it for up to 12 steps, towards 0.12 eV/Å. Atoms tagged 0 stayed where the potentials put them, and those tagged 2 moved as one body. The undoped stacks' and crystalline oxides' values were calculated beforehand in the DFT code, with the same PAW files. A threshold shift is the vacuum step of a blank, which is the same stack with a layer of HfO₂, less this stack's.", "check_against_measurements": "This method missed its check: for six elements, differences between mean shifts were 0.32 V off, where 0.25 was allowed and predicting no change gives 0.44. That supports a large change's direction, and not its size. The other quantities are unchecked. No measured shift was compared for Mo. Measured with Ti alone, in other stacks: about +0.25 V for 1 nm of its oxide (Maeng et al., Applied Physics Letters 96, 082905, 2010).", "limits": "There is no silicon channel, gate metal or fixed charge, and the layer was put at the interface by hand. The potentials have no explicit long-range electrostatics. PET-MAD's energies favour large dipoles more than r²SCAN's do, so it probably exaggerates differences between layers. The slab's free faces can set its gap. The melt's height is fixed by an assumed volume for each oxide, which the added thickness mostly repeats.", "note": "This is one small glass. Its step scatters from glass to glass by 0.6 to 1.2 V, depending on the layer, so only the mean of many is a prediction. A state's shares are as the DFT code divides it among the atoms, and another division would give other shares.", "zero_of_the_shifts": "The blank only adds HfO₂ to HfO₂, which should shift nothing, yet its vacuum step lies 0.26 ± 0.05 V from that of the stack with no layer, for an unknown cause. So the zero of these shifts is unsure by about that much, and those from the blank were mostly more negative than the measured ones.", "threshold_shift_of_all_cells_V": {"mean": -0.268, "standard_error": 0.067, "cells": 127, "mean_from_the_stack_with_no_layer": -0.002}, "r2SCAN": {"vacuum_step_hafnia_less_silica_eV": -1.543, "slab_gap_eV": 2.241, "highest_filled_state_shares": {"O": 0.93, "Si": 0.0, "Hf": 0.06, "Mo": 0.01, "Ti": 0.0}, "lowest_empty_state_shares": {"O": 0.38, "Si": 0.0, "Hf": 0.03, "Mo": 0.55, "Ti": 0.04}, "threshold_shift_V": -0.132, "largest_force_left_eV_per_angstrom": 1.064, "dopants": {"Mo": {"effective_coordination_number": 3.97, "oxygen_bond_angstrom": 1.79, "share_of_its_oxygens_on_Si": 0.0, "share_of_its_oxygens_on_Hf": 0.73}, "Ti": {"effective_coordination_number": 4.66, "oxygen_bond_angstrom": 1.882, "share_of_its_oxygens_on_Si": 0.31, "share_of_its_oxygens_on_Hf": 0.5}}, "Si_O_Si_bridges": 44, "oxygens_on_one_Si": 8, "O_O_bonds": 0}, "structure_from_the_learned_potentials": {"cell_angstrom": [10.5, 10.5, 30.0], "elements": "O O O Si O O O Si Si Si O O O O Si O O O O O O O O O O Si Si O O O Si Si O Si O O Si O O O Si Si Si O Si O O Si O O O O O O O O Si O Si O O Si Si O Si O Si Si O Si O O O Hf O O Hf O O Hf O O O Hf O O Hf Hf Hf O O Hf Hf O O O Hf Hf O O O O O O O Hf O Hf Hf Hf O O O O O O O Hf O O Hf O O Hf O Hf O O O Hf Hf O Hf O O O O O O O O Hf Hf O O O O Mo Ti O O O O O O O O O O O O Ti O Mo Mo O O O Ti Mo O Ti", "tags": "1001110110101101100000101001101011100010000010100111001000101100001101112212211111121222211122112122221221111212122211112211211111112121122221211111111111111111111111111111", "positions_angstrom": [[6.014, 9.577, 12.173], [8.244, 7.063, 5.133], [1.873, 1.411, 6.952], [4.423, 3.592, 12.009], [9.603, 2.356, 16.411], [2.137, 6.358, 10.206], [1.326, 9.439, 7.221], [8.399, 6.483, 10.926], [0.157, 3.069, 9.328], [7.905, 9.722, 8.428], [7.966, 2.871, 12.847], [9.821, 8.393, 6.411], [9.999, 6.505, 10.853], [1.536, 3.218, 12.84], [4.308, 3.884, 6.341], [1.744, 0.642, 11.834], [5.96, 3.91, 11.642], [9.495, 9.501, 8.758], [7.973, 9.884, 5.218], [5.726, 4.216, 5.618], [7.394, 2.097, 5.485], [3.8, 10.243, 7.446], [8.254, 0.267, 11.756], [7.485, 3.846, 7.535], [7.715, 5.966, 9.506], [7.238, 3.66, 5.922], [0.405, 1.994, 6.702], [0.078, 2.36, 10.767], [3.703, 3.854, 10.595], [1.698, 5.361, 7.688], [4.768, 8.936, 12.931], [2.68, 9.256, 8.069], [1.742, 3.407, 9.069], [2.159, 9.694, 11.222], [10.109, 1.437, 13.155], [7.784, 0.582, 7.548], [1.443, 4.853, 6.158], [3.001, 4.612, 5.647], [8.044, 5.424, 12.08], [8.394, 4.509, 5.143], [8.338, 4.94, 8.392], [3.43, 1.327, 7.342], [1.965, 6.646, 8.627], [0.536, 7.417, 8.684], [7.347, 9.507, 11.282], [4.382, 4.26, 7.945], [9.525, 4.224, 9.29], [0.031, 8.687, 7.814], [7.431, 8.528, 7.39], [2.45, 9.72, 9.624], [3.464, 9.21, 12.046], [0.638, 5.064, 15.029], [0.649, 3.451, 6.065], [0.347, 5.81, 5.354], [6.99, 9.791, 9.725], [4.195, 2.248, 6.254], [9.213, 5.822, 5.669], [9.158, 5.789, 7.296], [7.136, 4.252, 12.687], [9.852, 1.128, 5.821], [3.852, 4.713, 13.072], [0.786, 1.94, 12.165], [8.248, 0.815, 5.994], [3.086, 7.684, 8.009], [8.273, 8.459, 5.974], [10.147, 2.132, 8.097], [0.982, 6.924, 11.261], [3.395, 3.44, 9.098], [3.798, 1.894, 8.814], [8.498, 1.334, 12.974], [1.05, 8.533, 11.459], [7.921, 7.99, 11.319], [9.116, 0.861, 22.591], [5.193, 9.698, 23.292], [10.246, 10.233, 15.94], [3.919, 2.555, 24.49], [5.392, 6.018, 22.979], [5.907, 4.48, 17.175], [9.399, 7.719, 22.084], [0.012, 3.899, 19.418], [9.068, 10.443, 18.043], [8.493, 3.157, 19.274], [4.062, 2.842, 18.371], [2.812, 7.581, 24.236], [2.118, 1.497, 15.165], [1.024, 4.231, 22.796], [5.286, 2.485, 22.949], [7.746, 0.818, 24.127], [0.355, 6.227, 22.779], [2.948, 10.09, 20.244], [5.51, 9.271, 21.084], [5.332, 6.165, 18.129], [2.572, 4.234, 24.099], [3.373, 9.536, 24.684], [8.707, 3.428, 22.282], [7.095, 6.715, 21.836], [10.454, 2.429, 23.056], [1.286, 0.837, 19.835], [5.991, 7.966, 23.781], [6.841, 5.806, 24.477], [3.778, 4.138, 22.454], [6.306, 4.204, 22.572], [1.948, 4.647, 19.53], [8.706, 9.339, 24.09], [1.118, 8.176, 23.326], [8.005, 4.116, 17.455], [3.836, 7.51, 19.662], [3.897, 1.367, 14.458], [7.426, 9.575, 18.742], [7.967, 7.44, 23.651], [5.054, 7.375, 13.255], [9.115, 2.488, 24.609], [5.387, 2.569, 20.729], [1.441, 2.564, 24.661], [1.542, 5.989, 24.54], [1.096, 0.572, 23.121], [0.112, 9.982, 20.647], [8.288, 1.979, 20.836], [4.517, 3.121, 15.269], [9.979, 5.427, 20.809], [10.203, 9.668, 22.528], [3.846, 7.608, 22.578], [8.787, 8.187, 19.264], [0.811, 1.324, 16.617], [6.13, 10.375, 24.867], [8.392, 0.76, 16.146], [7.261, 5.686, 18.89], [4.768, 0.861, 16.266], [5.148, 10.403, 18.564], [8.416, 6.56, 20.322], [5.1, 9.326, 16.417], [3.218, 6.027, 17.751], [7.878, 4.132, 23.974], [0.952, 2.346, 18.427], [6.409, 0.757, 22.563], [8.433, 5.114, 15.742], [1.289, 10.361, 18.052], [6.64, 2.57, 24.457], [9.271, 5.864, 23.987], [3.796, 0.759, 22.613], [3.997, 5.846, 24.498], [10.36, 8.858, 17.604], [2.671, 0.954, 24.26], [10.384, 2.179, 20.815], [3.3, 8.756, 17.0], [6.382, 4.898, 13.996], [4.565, 9.733, 14.37], [2.283, 6.439, 19.64], [1.896, 4.87, 13.688], [5.878, 8.12, 18.408], [1.062, 7.457, 18.93], [4.46, 5.14, 19.872], [7.064, 2.263, 16.908], [3.047, 6.051, 14.865], [1.91, 6.546, 21.331], [7.44, 0.417, 20.132], [9.062, 7.612, 16.675], [7.805, 0.712, 14.28], [9.825, 4.953, 17.956], [2.6, 2.332, 20.636], [7.022, 9.808, 16.706], [2.761, 7.115, 16.366], [1.359, 6.161, 12.629], [9.773, 6.323, 15.529], [4.413, 9.284, 19.744], [5.111, 7.02, 16.048], [9.475, 7.046, 14.048], [4.265, 2.115, 12.649], [5.237, 2.671, 16.816], [3.951, 3.362, 20.08], [0.972, 7.46, 16.284], [4.917, 5.944, 14.334]]}, "structure_after_r2SCAN": {"cell_angstrom": [10.5, 10.5, 30.0], "elements": "O O O Si O O O Si Si Si O O O O Si O O O O O O O O O O Si Si O O O Si Si O Si O O Si O O O Si Si Si O Si O O Si O O O O O O O O Si O Si O O Si Si O Si O Si Si O Si O O O Hf O O Hf O O Hf O O O Hf O O Hf Hf Hf O O Hf Hf O O O Hf Hf O O O O O O O Hf O Hf Hf Hf O O O O O O O Hf O O Hf O O Hf O Hf O O O Hf Hf O Hf O O O O O O O O Hf Hf O O O O Mo Ti O O O O O O O O O O O O Ti O Mo Mo O O O Ti Mo O Ti", "tags": "1001110110101101100000101001101011100010000010100111001000101100001101112212211111121222211122112122221221111212122211112211211111112121122221211111111111111111111111111111", "positions_angstrom": [[6.181, 9.363, 12.252], [8.244, 7.063, 5.133], [1.873, 1.411, 6.952], [4.545, 3.266, 11.991], [9.819, 1.654, 16.683], [2.196, 6.283, 10.183], [1.326, 9.439, 7.221], [8.522, 6.371, 10.95], [0.164, 3.052, 9.343], [7.905, 9.722, 8.428], [8.112, 2.715, 12.99], [9.821, 8.393, 6.411], [10.134, 6.331, 10.968], [1.678, 3.033, 12.766], [4.308, 3.884, 6.341], [1.748, 0.508, 11.779], [6.102, 3.546, 11.681], [9.495, 9.501, 8.758], [7.973, 9.884, 5.218], [5.726, 4.216, 5.618], [7.394, 2.097, 5.485], [3.8, 10.243, 7.446], [8.352, 0.164, 11.812], [7.485, 3.846, 7.535], [7.783, 5.981, 9.518], [7.238, 3.66, 5.922], [0.405, 1.994, 6.702], [0.083, 2.301, 10.771], [3.826, 3.714, 10.62], [1.698, 5.361, 7.688], [4.847, 8.723, 12.854], [2.68, 9.256, 8.069], [1.756, 3.426, 9.127], [2.223, 9.579, 11.218], [10.236, 1.313, 13.193], [7.784, 0.582, 7.548], [1.443, 4.853, 6.158], [3.001, 4.612, 5.647], [8.084, 5.237, 12.0], [8.394, 4.509, 5.143], [8.338, 4.94, 8.392], [3.43, 1.327, 7.342], [1.965, 6.646, 8.627], [0.536, 7.417, 8.684], [7.481, 9.39, 11.315], [4.382, 4.26, 7.945], [9.531, 4.207, 9.287], [0.031, 8.687, 7.814], [7.431, 8.528, 7.39], [2.424, 9.665, 9.621], [3.608, 9.219, 11.964], [0.933, 4.513, 15.102], [0.649, 3.451, 6.065], [0.347, 5.81, 5.354], [7.06, 9.715, 9.78], [4.195, 2.248, 6.254], [9.213, 5.822, 5.669], [9.158, 5.789, 7.296], [7.255, 4.054, 12.692], [9.852, 1.128, 5.821], [4.018, 4.383, 13.076], [0.839, 1.803, 12.122], [8.248, 0.815, 5.994], [3.086, 7.684, 8.009], [8.273, 8.459, 5.974], [10.147, 2.132, 8.097], [1.126, 6.756, 11.35], [3.413, 3.432, 9.113], [3.798, 1.894, 8.814], [8.629, 1.175, 13.068], [1.203, 8.363, 11.56], [8.127, 7.901, 11.356], [9.543, -0.211, 22.705], [5.62, 8.626, 23.406], [10.521, 9.755, 15.738], [4.346, 1.483, 24.603], [5.819, 4.946, 23.093], [6.376, 3.779, 17.362], [9.838, 6.684, 22.197], [0.443, 2.923, 19.592], [9.463, 9.491, 17.989], [8.947, 2.106, 19.39], [4.522, 2.173, 18.62], [3.239, 6.509, 24.35], [2.356, 1.136, 15.239], [1.451, 3.159, 22.91], [5.713, 1.413, 23.063], [8.173, -0.254, 24.241], [0.781, 5.155, 22.893], [3.455, 9.293, 20.099], [5.766, 8.356, 21.164], [5.839, 5.101, 18.745], [2.999, 3.162, 24.212], [3.8, 8.464, 24.798], [9.134, 2.347, 22.402], [7.546, 5.674, 21.967], [10.88, 1.357, 23.17], [1.694, -0.139, 19.875], [6.418, 6.894, 23.895], [7.268, 4.734, 24.59], [4.205, 3.066, 22.567], [6.733, 3.132, 22.686], [2.419, 3.686, 19.632], [9.133, 8.267, 24.203], [1.544, 7.104, 23.44], [8.489, 3.165, 17.583], [4.242, 6.583, 19.945], [4.115, 1.001, 14.495], [7.857, 8.595, 18.69], [8.394, 6.368, 23.764], [4.933, 7.102, 12.942], [9.542, 1.416, 24.723], [5.761, 1.524, 20.87], [1.868, 1.492, 24.775], [1.969, 4.917, 24.654], [1.523, -0.5, 23.235], [0.628, 8.925, 20.728], [8.713, 0.912, 20.927], [5.03, 2.572, 15.308], [10.418, 4.416, 21.001], [10.63, 8.596, 22.642], [4.272, 6.536, 22.692], [9.285, 7.224, 19.351], [1.082, 0.611, 16.65], [6.556, 9.303, 24.981], [8.704, -0.034, 16.139], [7.728, 4.569, 19.281], [4.824, 0.348, 16.432], [5.805, 9.477, 18.616], [8.938, 5.636, 20.488], [5.328, 8.896, 16.4], [3.815, 5.232, 17.888], [8.305, 3.06, 24.088], [1.376, 1.445, 18.551], [6.836, -0.315, 22.676], [8.786, 4.407, 15.956], [1.604, 9.512, 18.01], [7.066, 1.498, 24.571], [9.698, 4.792, 24.1], [4.222, -0.313, 22.727], [4.424, 4.774, 24.612], [10.836, 7.905, 17.965], [3.098, -0.118, 24.374], [10.809, 1.129, 20.936], [3.941, 8.016, 17.613], [6.541, 4.755, 13.988], [4.679, 9.406, 14.361], [2.766, 5.472, 19.834], [2.12, 4.582, 13.671], [6.431, 7.027, 18.757], [1.498, 6.476, 19.168], [4.906, 4.236, 20.37], [7.316, 1.432, 17.054], [3.276, 5.484, 15.014], [2.364, 5.476, 21.521], [8.0, -0.719, 20.218], [9.477, 6.969, 16.789], [7.999, 0.474, 14.371], [10.23, 4.057, 18.209], [2.966, 1.339, 20.801], [7.301, 9.007, 16.61], [3.313, 6.466, 16.625], [1.595, 5.972, 12.688], [10.058, 5.647, 15.647], [4.873, 8.352, 19.683], [5.159, 6.894, 15.634], [9.647, 6.345, 14.185], [4.307, 1.815, 12.664], [5.596, 2.05, 16.918], [4.316, 2.403, 20.372], [1.479, 6.804, 16.566], [5.019, 5.753, 14.158]]}, "run_times": ["melt and quench of 2 cells with the learned potential PET-MAD, 64 runs (172 atoms): 2,129 to 6,232 s each on 4 vCPUs (AMD EPYC, Intel Xeon).", "r²SCAN relaxation, 128 runs (172 atoms): 163 to 1,168 s each on 16 vCPUs (AMD EPYC, Intel Xeon).", "HSE06 single point, 4 runs (172 atoms): 788 to 1,011 s each on 16 vCPUs (AMD EPYC)."]}